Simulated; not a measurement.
{"series": "A radical breaks one of a surface atom's bonds (the surface: Si(110), with one F on each top Si atom; the site: 1; the bond: to *SiF (a chain bond); the atom's end groups: F₂; the atom's bonds to the solid: 2; the atom that the radical attacks: the reacting one; the earlier steps: 1 × F₂)", "what_changes": "the etchant", "about": "These values are gathered from the members' own records, and the series may have further members that aren't given here. A pair of members is compared in the methods that have both. The methods disagree on it if two put it in opposite orders, each by more than any stated margin, and it's otherwise too close to tell if one is within that margin. Signs are counted likewise. A percentage is null where the mean size is within the margin. Agreement between methods doesn't show that they're right.", "quantities": [{"quantity": "the reaction energy, in eV", "methods_and_checks": ["Plane-wave PAW DFT on slabs in the DFT code, with no zero-point terms. A learned potential proposed the structures, r²SCAN+rVV10 converged them, and any other method is a single point on those. For five abstractions of H from silanes and germane by H or Br atoms in the gas, whose measured activation energies are 0.03 to 0.22 eV, r²SCAN+rVV10 and HSE06-D3(BJ) gave no barrier, and CCSD(T) on r²SCAN+rVV10's paths was 67% too low, so all missed our mark. The highest step of one atom's removal didn't predict the measured activation energies of eight whole etches of Si and SiO₂, and missed our mark. Three of those, all by halogens or their atoms, had a stage for which no path to a stable product was found, and the other five were off by 0.8 eV on average (about 80%). RPBE has no dispersion term, so can put a state that dispersion binds, as it does a large adsorbed molecule, far too high. The methods' agreement is therefore also counted without it."], "members": [{"member": "Br", "note": "Its own record lists a doubt. A search for the etchant's first reaction there has a record of its own. Earlier steps pressed their atoms into a tight place, and the value includes the relief of any strain there.", "r²SCAN+rVV10": -1.23, "HSE06-D3(BJ)": -1.14, "rev-vdW-DF2": -1.11, "RPBE": -0.43}, {"member": "Cl", "note": "Its own record lists a doubt. Earlier steps pressed their atoms into a tight place, and the value includes the relief of any strain there.", "r²SCAN+rVV10": -1.88, "HSE06-D3(BJ)": -1.79, "rev-vdW-DF2": -1.76, "RPBE": -1.11}], "agreement": {"margin": 0.03, "all methods but RPBE": {"on_each_member's_sign": {"agree": 2, "disagree": 0}, "on_each_pair's_order": {"agree": 1, "disagree": 0}}, "all methods": {"on_each_member's_sign": {"agree": 2, "disagree": 0}, "on_each_pair's_order": {"agree": 1, "disagree": 0}}, "HSE06-D3(BJ) against r²SCAN+rVV10": {"on_each_member's_sign": {"agree": 2, "disagree": 0}, "on_each_pair's_order": {"agree": 1, "disagree": 0}, "mean_difference": 0.09, "mean_absolute_difference_as_percent_of_the_mean_size": 5.8, "mean_absolute_difference_in_changes_between_members_as_percent_of_their_mean_size": 0.0}, "rev-vdW-DF2 against r²SCAN+rVV10": {"on_each_member's_sign": {"agree": 2, "disagree": 0}, "on_each_pair's_order": {"agree": 1, "disagree": 0}, "mean_difference": 0.12, "mean_absolute_difference_as_percent_of_the_mean_size": 7.7, "mean_absolute_difference_in_changes_between_members_as_percent_of_their_mean_size": 0.0}, "RPBE against r²SCAN+rVV10": {"on_each_member's_sign": {"agree": 2, "disagree": 0}, "on_each_pair's_order": {"agree": 1, "disagree": 0}, "mean_difference": 0.785, "mean_absolute_difference_as_percent_of_the_mean_size": 50.5, "mean_absolute_difference_in_changes_between_members_as_percent_of_their_mean_size": 4.6}}}]}